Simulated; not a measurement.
{"formula": "AgCrZrS4", "space_group": "P2_1/m", "property": "band gap", "method": {"name": "HSE06, without phonons or spin–orbit coupling", "program": "dft", "known_error": "In our tests HSE06 left no gap in two magnets that are measured to have one of about 1 eV or more."}, "notes": ["The calculation keeps the crystal's symmetry, so it could miss a gap that needs orbitals or charges to order, or atoms to pair.", "The remaining notes are on the crystal's structure and ground state.", "Without a U, r²SCAN can turn an insulating sulfide or selenide with moments into a metal, as r²SCAN did GaV₄S₈ in our tests, though most such metals had no gap in HSE06 either.", "r²SCAN can give a metal moments that are too large, or that the real one lacks, and can choose the wrong order."], "caution": "The crystal's structure or ground state is in some doubt; see the notes after the results.", "values": {"band_gap_eV": 0.0}, "structure": {"cell": {"a": 6.205, "b": 3.606, "c": 12.668, "beta": 87.47}, "sites": [["Ag", "2e", 0.2297, 0.25, 0.2309], ["Cr", "2e", 0.2629, 0.25, 0.9919], ["Zr", "2e", 0.2489, 0.25, 0.5035], ["S", "2e", 0.5704, 0.25, 0.1057], ["S", "2e", 0.5751, 0.25, 0.6179], ["S", "2e", 0.9202, 0.25, 0.9037], ["S", "2e", 0.9284, 0.25, 0.3795]], "relaxed_in": "r²SCAN", "starting_structure": "a calculated one from the Materials Project"}, "ground_state": {"method": "r²SCAN", "program": "dft", "energy_above_hull_meV_per_atom": 73, "band_gap_eV": 0.0, "magnetic_order": "ferromagnetic", "kind_of_order_is_decided_in_this_method": false}, "notes_on_the_results": {"notes": ["The valence and conduction bands overlap, by at least 0.44 eV.", "Neither spin has a gap at the Fermi level in HSE06.", "The remaining notes are on the crystal's structure and ground state.", "Another structure of this formula, one from the Materials Project in space group Imma, lies 67 meV per atom below the crystal.", "The magnetic order is undecided, since the lowest states are too close to rank with confidence."]}, "run_times": {"this_property": ["HSE06 single point with band energies (14 atoms, 70 k-points, bands at 9 k-points, spin-polarised): 2.1 min on 16 vCPUs (Intel Xeon).", "HSE06 single point with band energies (14 atoms, 70 k-points, bands at 9 k-points, spin-polarised): 2.8 min on 32 vCPUs (Intel Xeon).", "PBEsol+U single point, 6 runs (14 atoms, 8 k-points, spin-polarised): 14 to 21 s each on 4 vCPUs (Intel Xeon), summing to 1.9 min.", "PBEsol+U search for the lowest filling of the orbitals (14 atoms, 8 k-points, spin-polarised, light settings): 15 s on 4 vCPUs (Intel Xeon).", "Together these used 2.2 vCPU-hours."]}}